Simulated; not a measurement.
{"formula": "EuRu4P12", "space_group": "Im-3", "property": "magnetic ground state among collinear orders", "method": {"name": "r²SCAN", "program": "dft", "known_error": "On compounds whose moments are Eu's in our tests, it told rightly whether a magnet has a net moment or is an antiferromagnet in 40 of 65, gave a net moment to 25 of the 51 antiferromagnets, and gave moments to all 6 that have no magnetic order. Its competing phases and elements may have used one too. Put on one zero, their energies agreed within 0.13 meV per atom in nine of ten, but about one magnetic run in fifty ended in another state."}, "notes": ["The moments are spins alone, and a site's is that within a sphere whose radius is about 0.4 of its atom's shortest bond.", "The polarisation is averaged over about 0.1 eV.", "Eu's filled 4f levels lie too high, and can add states of one spin at the Fermi level, so the polarisation may be far too large.", "r²SCAN puts Eu's filled 4f levels too high, which narrows the gap of a compound of divalent Eu or closes it, and its volume can be 5% too small.", "r²SCAN can choose the wrong magnetic order in a metal."], "caution": "Some of these results are doubtful; see the notes after them.", "values": {"magnetic_order": "ferromagnetic", "kind_of_order_is_decided_in_this_method": true, "net_moment_μB_per_formula_unit": 6.77, "magnetisation_T": 0.3, "site_moments_μB": {"Eu": 6.65}, "spin_polarisation_at_fermi_level_percent": 50, "list_of_orders": [{"order": "parallel spins", "energy_meV_per_magnetic_atom": 0}, {"order": "spins opposed in half of the Eu–Eu pairs at 6.99 Å", "energy_meV_per_magnetic_atom": 7.3}, {"order": "spins opposed in all of the Eu–Eu pairs at 6.99 Å", "energy_meV_per_magnetic_atom": 7.9}]}, "measured": ["Measured: saturation moment per atom 0.35 μB (filled skutterudite, single crystal, 2 K, near saturation at 0.3 T).", "Measured: saturation moment per atom 0.253 μB (filled skutterudite, 5 K, at 5 T, only about 60% of Eu orders, impurity phases suspected)."], "structure": {"cell": {"a": 8.068}, "sites": [["Eu", "2a", 0, 0, 0], ["Ru", "8c", 0.25, 0.25, 0.25], ["P", "24g", 0, 0.1432, 0.3587]], "relaxed_in": "r²SCAN", "starting_structure": "a calculated one from the Materials Project"}, "ground_state": {"method": "r²SCAN", "program": "dft", "energy_above_hull_meV_per_atom": 0}, "notes_on_the_results": {"notes": ["By their coarse meshes of k-points, the list's energies can be several meV off.", "This is the lowest state found from three collinear starts. The list's distances and energies, per Eu, are from rougher runs with fewer k-points, on the structure relaxed from parallel spins. With the full k-points, and relaxed only where that promised a gain, the best other state lies 7.3 meV per Eu higher."]}}